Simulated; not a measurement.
{"formula": "Cr(NH3)4ICl2", "space_group": "C2/m", "property": "band gap and magnetic moments under pressure", "method": {"name": "r²SCAN+U+rVV10 (U = 1 eV on Cr), from cells of slightly less and more volume with the shape and atoms relaxed, at 0 K", "program": "dft", "known_error": "In our tests of r²SCAN on nine mostly stiff crystals without moments, the gap's dE/d ln V was on average 1.0 eV from the measured one and its dE/dP 7 meV per GPa, though a soft crystal's error per GPa can be many times that, and those tests say nothing of a magnet's slopes."}, "notes": ["Its molecules, chains or layers are only weakly bound to one another, so the modulus, and any slope per GPa, is rough.", "The slopes leave out spin–orbit coupling, which can change them.", "The remaining notes are on the crystal's structure and ground state.", "In our tests on oxides, the gap in r²SCAN with a U missed measured ones by 0.5 eV on average, and was about as often too wide as too narrow.", "With spin–orbit coupling a gap in r²SCAN+U+rVV10 is usually too narrow, so it needn't be nearer the real one than the gap without.", "r²SCAN+U+rVV10 can choose the wrong magnetic order, or give one to a crystal that really has none."], "caution": "Some of these results are doubtful; see the notes after them.", "values": {"gap_slope_with_pressure_meV_per_GPa": 60.4, "gap_slope_with_log_volume_eV": -1.04, "least_direct_gap_slope_with_log_volume_eV": -1.18, "log_moment_slope_with_log_volume": 0.03, "hydrostatic_bulk_modulus_GPa": 17.2}, "structure": {"cell": {"a": 9.803, "b": 8.453, "c": 5.906, "beta": 109.32}, "sites": [["Cr", "2a", 0, 0, 0], ["N", "8j", 0.1281, 0.1725, 0.2208], ["H", "8j", 0.0903, 0.203, 0.3561], ["H", "8j", 0.1369, 0.2751, 0.1359], ["H", "8j", 0.2319, 0.133, 0.2983], ["I", "2d", 0, 0.5, 0.5], ["Cl", "4i", 0.1604, 0, 0.7813]], "relaxed_in": "r²SCAN+U+rVV10 (U = 1 eV on Cr)", "starting_structure": "a calculated one from the Materials Project"}, "ground_state": {"method": "r²SCAN+U+rVV10", "program": "dft", "energy_above_hull_meV_per_atom": 0, "band_gap_eV": 3.2, "band_gap_with_spin_orbit_eV": 2.99, "magnetic_order": "antiferromagnetic", "kind_of_order_is_decided_in_this_method": false}, "notes_on_the_results": {"notes": ["With 2% less and more volume (steps of 0.02 in ln V), and the shape and atoms relaxed, in the same magnetic order, the pressure changes by +0.37 and −0.32 GPa, which is a bulk modulus of 17.2 GPa. Each 1% of volume changes a by 0.20%, b by 0.24% and c by 0.57%, and the angles too.", "The r²SCAN+U+rVV10 gap changes by +22 meV when squeezed and by −20 meV when stretched, so dE/d ln V is −1.04 eV and dE/dP is 60.4 meV per GPa.", "The least direct gap changes by +23 meV when squeezed and by −24 meV when stretched, so its dE/d ln V is −1.18 eV and its dE/dP is 68.4 meV per GPa.", "The integral of the spin density's size, which is 0.17 μB per atom, changes by −0.07% when squeezed and by +0.06% when stretched, so d ln m/d ln V is 0.03.", "Its elastic constants didn't settle whether the structure is mechanically stable, and these results are for it with its symmetry kept.", "The remaining notes are on the crystal's structure and ground state.", "The magnetic order is undecided, since the lowest states are too close to rank with confidence.", "The gap depends on the order: in r²SCAN+U+rVV10 and on the same k-points, another state, with a net moment of 3.0 μB per formula unit, has a gap that is 0.11 eV narrower."]}, "run_times": {"this_property": ["r²SCAN+U+rVV10 relaxation in a fixed cell, 9 runs (40 atoms, 100 k-points, spin-polarised): from 24 s (1 step) to 88 s (7 steps) on 16 vCPUs, summing to 6.5 min.", "r²SCAN+U+rVV10 single point with band energies, 3 runs (40 atoms, 100 k-points, bands at 49 k-points, spin-polarised): 17 to 39 s each on 16 vCPUs, summing to 88 s.", "Together these used 2.1 vCPU-hours."]}}